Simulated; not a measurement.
{"material": "amorphous Al₀.₆Sr₀.₄O₁.₃ on InAs", "family": "amorphous insulators on silicon, germanium and other cubic channels", "design": {"channel": "InAs", "host": "Al", "guest": "Sr", "share": 0.4, "nitrogen": 0}, "what": "one cell of amorphous Al₀.₆Sr₀.₄O₁.₃", "formula": "Al30Sr20O65", "method": "Quenched from the melt with the learned potential PET-MAD, which also gave the vibrations, and relaxed with its cell in r²SCAN (our DFT code). The gap with vibrations is from one snapshot, so its difference from the gap at rest is noisy. A gap is at Γ. It passes over one filled level for every 20 anions, and up to as many empty ones that are spread over fewer than ten atoms. Our DFT code is version 0.2.0, and VASP is version 6.6.1, in our patched build r10. PET-MAD gives forces in two ways, as the gradient of its energy and by a quicker direct prediction, which needn't agree with it. This cell was quenched with the gradient, and the glasses in the method's own check against measurements with the direct forces. The optical permittivity is from r²SCAN in VASP.", "check_against_measurements": {"summary": "This method failed its check, against internal photoemission from one group on 12 channels and photoemission from seven groups on silicon. Between channels, a change in the insulator's conduction edge over the channel's valence edge was 0.68 eV off (root mean square), where 0.5 was allowed and predicting no change gives 0.70. A change of insulator was 0.69 eV off for electrons, against 0.64, and 0.87 for holes, against 0.92. Without silica, both were about twice as far off as predicting no change. Against internal photoemission, the conduction edges of insulators other than silica lay 0.5 eV too low on silicon, on average, and 0.5 eV too high on germanium. Barriers for holes were 0.7 eV too high on average, and Al₂O₃'s and HfO₂'s on silicon 0.9 to 2.3 eV too high. Nine of the alloy channels weren't compared, SiGe among them. The channel's gap, which the barrier for electrons subtracts, is unchecked, as are the density, the permittivity and the bonds.", "properties": {}}, "caveats": ["By our own rule, a cell is partly crystallised if its cations' strongest Bragg peak is over half a perfect crystal's. Glassy ones have 0.15 to 0.4 of it, and some lie between.", "The hybrid's gaps of these glasses can miss those of real films by about 2 eV either way. Silica's is 9.9 eV against a measured 8.9 (Afanas'ev and Stesmans, 2000)."], "quench_ps": 13.8, "partly_crystallised": false, "density_g_cm3": 3.563, "optical_permittivity_zz": 2.79, "gap_ev": {"r2scan": 3.804, "hse06": 4.795, "dielectric_dependent_pbe0": 6.527, "dielectric_dependent_pbe0_with_vibrations": 6.216}, "cations": {"Al": {"anions_around": 4.1, "median_bond_angstrom": 1.769}, "Sr": {"anions_around": 6.3, "median_bond_angstrom": 2.565}}, "largest_force_left_ev_angstrom": 0.058, "structure_from_learned_potential": {"lattice_angstrom": [[11.883, 0.0, 0.0], [0.0, 11.883, 0.0], [0.0, 0.0, 11.883]], "sites_fractional": [["O", 0.2007, 0.6289, 0.3548], ["O", 0.0452, 0.7728, 0.4502], ["O", 0.1049, 0.703, 0.8212], ["O", 0.1731, 0.4751, 0.794], ["Al", 0.8226, 0.2684, 0.4652], ["O", 0.9808, 0.661, 0.1577], ["O", 0.733, 0.6675, 0.0924], ["Al", 0.7168, 0.9669, 0.4094], ["Sr", 0.1112, 0.5596, 0.0058], ["Al", 0.9685, 0.0277, 0.2881], ["O", 0.0901, 0.2356, 0.7864], ["Al", 0.8595, 0.0069, 0.8858], ["Al", 0.987, 0.2695, 0.2191], ["Sr", 0.7023, 0.859, 0.7025], ["Al", 0.5184, 0.6756, 0.5491], ["O", 0.4173, 0.1925, 0.4872], ["Al", 0.8967, 0.5404, 0.5584], ["Sr", 0.5205, 0.8677, 0.2295], ["Al", 0.0649, 0.8978, 0.5184], ["Al", 0.0972, 0.5883, 0.7282], ["O", 0.2986, 0.2943, 0.9424], ["O", 0.9956, 0.9646, 0.6292], ["O", 0.498, 0.3588, 0.2399], ["O", 0.0524, 0.9979, 0.4046], ["Al", 0.3041, 0.2588, 0.5574], ["Al", 0.9928, 0.7801, 0.8865], ["O", 0.5287, 0.2955, 0.6512], ["O", 0.8854, 0.8686, 0.8442], ["O", 0.7913, 0.6132, 0.3179], ["O", 0.8769, 0.3075, 0.8887], ["O", 0.5033, 0.5883, 0.0583], ["Al", 0.551, 0.1834, 0.5564], ["O", 0.8413, 0.4045, 0.5283], ["Sr", 0.6417, 0.4376, 0.5536], ["Sr", 0.8326, 0.5158, 0.8349], ["O", 0.5779, 0.8198, 0.0337], ["Sr", 0.1523, 0.7908, 0.2217], ["Al", 0.1997, 0.1175, 0.2074], ["O", 0.3477, 0.8247, 0.3199], ["O", 0.823, 0.0167, 0.3071], ["O", 0.6751, 0.234, 0.4823], ["O", 0.6841, 0.4315, 0.7511], ["O", 0.2684, 0.073, 0.3282], ["O", 0.7699, 0.9813, 0.5451], ["Al", 0.1137, 0.6449, 0.4747], ["Sr", 0.7211, 0.1379, 0.1574], ["O", 0.2091, 0.9443, 0.5405], ["Sr", 0.3622, 0.1063, 0.992], ["O", 0.0564, 0.1422, 0.2437], ["O", 0.7544, 0.0096, 0.9932], ["Sr", 0.3292, 0.5167, 0.6429], ["Sr", 0.6067, 0.5306, 0.2469], ["Al", 0.6121, 0.9574, 0.988], ["Sr", 0.8377, 0.8015, 0.2216], ["O", 0.1694, 0.6328, 0.6103], ["Sr", 0.6967, 0.2339, 0.8079], ["O", 0.1934, 0.0277, 0.0895], ["O", 0.9068, 0.1832, 0.5521], ["O", 0.2819, 0.2303, 0.1599], ["O", 0.8895, 0.2912, 0.3305], ["Al", 0.3644, 0.5967, 0.114], ["Al", 0.2126, 0.3352, 0.0749], ["O", 0.2861, 0.4674, 0.095], ["Al", 0.4414, 0.2997, 0.7705], ["O", 0.6829, 0.3001, 0.0239], ["O", 0.7957, 0.6467, 0.5594], ["O", 0.8241, 0.0748, 0.759], ["O", 0.0984, 0.3348, 0.9741], ["O", 0.8646, 0.4724, 0.0622], ["O", 0.6388, 0.6277, 0.8698], ["O", 0.5285, 0.0607, 0.6378], ["Sr", 0.0489, 0.3328, 0.5904], ["O", 0.2693, 0.6969, 0.0635], ["Al", 0.199, 0.3314, 0.8352], ["Al", 0.8688, 0.6179, 0.0686], ["Al", 0.3397, 0.6852, 0.3635], ["Sr", 0.4879, 0.3717, 0.0322], ["O", 0.0148, 0.5356, 0.4698], ["O", 0.4636, 0.4333, 0.8315], ["Al", 0.8238, 0.3369, 0.0262], ["Sr", 0.4603, 0.1713, 0.2922], ["O", 0.4038, 0.6028, 0.2577], ["Al", 0.6122, 0.6788, 0.0049], ["O", 0.3809, 0.6655, 0.5012], ["Al", 0.4792, 0.043, 0.7755], ["O", 0.2618, 0.3865, 0.5037], ["O", 0.5771, 0.96, 0.8459], ["O", 0.4889, 0.1799, 0.8446], ["Al", 0.73, 0.6826, 0.4309], ["Sr", 0.2942, 0.4233, 0.3079], ["O", 0.5236, 0.578, 0.6599], ["Al", 0.0032, 0.2343, 0.9109], ["O", 0.5834, 0.0167, 0.363], ["O", 0.3032, 0.2883, 0.7115], ["Sr", 0.4212, 0.9305, 0.5027], ["O", 0.9872, 0.0804, 0.9451], ["O", 0.5559, 0.8097, 0.5824], ["Sr", 0.2718, 0.8087, 0.8966], ["O", 0.5376, 0.0398, 0.0925], ["Al", 0.5746, 0.523, 0.7868], ["O", 0.7095, 0.8206, 0.3747], ["O", 0.993, 0.9388, 0.1702], ["O", 0.3409, 0.9942, 0.8115], ["Al", 0.0587, 0.9857, 0.0437], ["Al", 0.8755, 0.054, 0.6178], ["Al", 0.1846, 0.0592, 0.447], ["O", 0.0868, 0.8656, 0.9653], ["O", 0.9269, 0.6602, 0.9409], ["O", 0.598, 0.6133, 0.4393], ["Sr", 0.9499, 0.5037, 0.2875], ["O", 0.0985, 0.3667, 0.1969], ["O", 0.9671, 0.5304, 0.6902], ["O", 0.1839, 0.1714, 0.542], ["O", 0.8998, 0.239, 0.1052], ["Sr", 0.1604, 0.0546, 0.7189]]}, "structure_after_r2scan": {"lattice_angstrom": [[11.73, -0.221, 0.019], [-0.221, 11.936, 0.053], [0.019, 0.053, 11.992]], "sites_fractional": [["O", 0.1976, 0.6325, 0.3551], ["O", 0.0484, 0.7754, 0.4565], ["O", 0.1076, 0.7059, 0.824], ["O", 0.1708, 0.4791, 0.798], ["Al", 0.8246, 0.2723, 0.4753], ["O", 0.9833, 0.6574, 0.1533], ["O", 0.7345, 0.6734, 0.094], ["Al", 0.7208, 0.9619, 0.4074], ["Sr", 0.1139, 0.5616, 0.0048], ["Al", 0.9743, 0.0257, 0.2891], ["O", 0.0792, 0.2386, 0.7882], ["Al", 0.8615, 0.0004, 0.8858], ["Al", 0.9861, 0.2706, 0.2278], ["Sr", 0.704, 0.8609, 0.7012], ["Al", 0.5213, 0.6779, 0.5479], ["O", 0.4146, 0.1782, 0.4722], ["Al", 0.8988, 0.5408, 0.5647], ["Sr", 0.5224, 0.8605, 0.2194], ["Al", 0.0679, 0.9026, 0.5198], ["Al", 0.0989, 0.5921, 0.732], ["O", 0.2947, 0.2965, 0.9421], ["O", 0.9978, 0.9679, 0.6291], ["O", 0.4957, 0.3626, 0.24], ["O", 0.0551, 0.003, 0.4075], ["Al", 0.3231, 0.2654, 0.5569], ["Al", 0.992, 0.7751, 0.8894], ["O", 0.48, 0.3047, 0.6247], ["O", 0.8851, 0.8627, 0.8487], ["O", 0.7979, 0.611, 0.3215], ["O", 0.8693, 0.2992, 0.9021], ["O", 0.5066, 0.5858, 0.0596], ["Al", 0.5423, 0.1885, 0.5504], ["O", 0.8389, 0.4058, 0.5392], ["Sr", 0.6385, 0.4404, 0.5535], ["Sr", 0.8293, 0.4993, 0.8375], ["O", 0.5733, 0.8138, 0.0171], ["Sr", 0.16, 0.7928, 0.2173], ["Al", 0.2, 0.1197, 0.2032], ["O", 0.3523, 0.8247, 0.3187], ["O", 0.8277, 0.0121, 0.3056], ["O", 0.6724, 0.2405, 0.49], ["O", 0.6692, 0.4143, 0.7528], ["O", 0.2686, 0.0716, 0.3201], ["O", 0.7706, 0.9832, 0.5428], ["Al", 0.117, 0.6498, 0.4793], ["Sr", 0.7184, 0.1185, 0.1576], ["O", 0.2148, 0.9523, 0.5393], ["Sr", 0.3631, 0.1113, 0.9882], ["O", 0.0569, 0.1442, 0.2404], ["O", 0.7526, 0.0053, 0.9889], ["Sr", 0.33, 0.5176, 0.6429], ["Sr", 0.6086, 0.5345, 0.247], ["Al", 0.6077, 0.9532, 0.9793], ["Sr", 0.846, 0.7951, 0.2262], ["O", 0.173, 0.6356, 0.6137], ["Sr", 0.6961, 0.216, 0.8202], ["O", 0.1955, 0.0315, 0.0863], ["O", 0.9075, 0.1877, 0.5604], ["O", 0.2834, 0.235, 0.1568], ["O", 0.9028, 0.2971, 0.3472], ["Al", 0.3671, 0.5993, 0.1132], ["Al", 0.21, 0.3371, 0.0749], ["O", 0.287, 0.4702, 0.0925], ["Al", 0.4292, 0.3058, 0.7672], ["O", 0.6715, 0.2835, 0.0282], ["O", 0.7971, 0.6434, 0.561], ["O", 0.8266, 0.0667, 0.7597], ["O", 0.0935, 0.3341, 0.9766], ["O", 0.8459, 0.4694, 0.0664], ["O", 0.645, 0.6159, 0.8723], ["O", 0.5258, 0.0694, 0.6353], ["Sr", 0.0609, 0.335, 0.5853], ["O", 0.2752, 0.7004, 0.0643], ["Al", 0.1927, 0.3344, 0.837], ["Al", 0.8663, 0.6138, 0.0682], ["Al", 0.3409, 0.685, 0.3625], ["Sr", 0.485, 0.3768, 0.031], ["O", 0.0175, 0.5366, 0.4764], ["O", 0.4521, 0.4382, 0.827], ["Al", 0.8133, 0.3298, 0.0372], ["Sr", 0.4632, 0.1696, 0.2834], ["O", 0.4058, 0.6076, 0.2561], ["Al", 0.6162, 0.6759, 0.0014], ["O", 0.3826, 0.6654, 0.4987], ["Al", 0.4748, 0.0484, 0.7704], ["O", 0.2764, 0.39, 0.5004], ["O", 0.5767, 0.972, 0.8391], ["O", 0.4846, 0.1876, 0.8321], ["Al", 0.7359, 0.6792, 0.4326], ["Sr", 0.3002, 0.4205, 0.3051], ["O", 0.5292, 0.5832, 0.6611], ["Al", 0.9984, 0.2318, 0.9132], ["O", 0.5911, 0.0109, 0.3501], ["O", 0.287, 0.2909, 0.7153], ["Sr", 0.4245, 0.9311, 0.4946], ["O", 0.9859, 0.0782, 0.951], ["O", 0.5559, 0.8132, 0.5815], ["Sr", 0.2743, 0.8143, 0.8973], ["O", 0.5319, 0.0285, 0.0842], ["Al", 0.5733, 0.5194, 0.7852], ["O", 0.7159, 0.8159, 0.3774], ["O", 0.0, 0.9357, 0.1751], ["O", 0.3366, 0.9985, 0.8119], ["Al", 0.0593, 0.9827, 0.045], ["Al", 0.8783, 0.0548, 0.6184], ["Al", 0.193, 0.0663, 0.4453], ["O", 0.085, 0.8614, 0.9718], ["O", 0.9255, 0.6499, 0.9387], ["O", 0.5988, 0.6126, 0.4407], ["Sr", 0.9613, 0.5074, 0.292], ["O", 0.1001, 0.3682, 0.1969], ["O", 0.9652, 0.5349, 0.6964], ["O", 0.1929, 0.1788, 0.5373], ["O", 0.8872, 0.2407, 0.1238], ["Sr", 0.1648, 0.0676, 0.714]]}, "run_times": ["r²SCAN and HSE06 on the channel's crystal in our DFT code (8 atoms): 52 s on 16 vCPUs (AMD EPYC).", "melt and quench of the insulator on the channel with PET-MAD, 10 runs (268 atoms): 600 to 1,744 s each on 16 vCPUs (AMD EPYC, Intel Xeon).", "r²SCAN relaxation of the stack in our DFT code, 10 runs (268 atoms): 335 to 1,149 s each on 16 vCPUs (AMD EPYC, Intel Xeon).", "melt, quench and vibrations of the glass with PET-MAD, on its energy's gradient, 6 runs (115 atoms): 4,241 to 4,320 s each on 4 vCPUs (AMD EPYC).", "r²SCAN relaxation of the glass in our DFT code, 6 runs (115 atoms): 135 to 462 s each on 16 vCPUs (AMD EPYC, Intel Xeon).", "levels of the glass in our DFT code, once with HSE06 and twice with dielectric-dependent PBE0, 6 runs (115 atoms): 207 to 743 s each on 16 vCPUs (AMD EPYC, Intel Xeon)."]}